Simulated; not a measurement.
{"formula": "TiPd", "space_group": "Pmma", "property": "relaxed structure and ground state", "method": {"name": "r²SCANh", "program": "dft", "in_general": "The crystal is relaxed with density functional theory in a plane-wave PAW code, using r²SCANh, a hybrid of r²SCAN with a tenth of exact exchange, with spin. DFT starts from a learned potential's guess (PET-MAD or PET-OMat) where that lies near the starting structure, and from the starting structure too where the guess goes far. A few collinear magnetic orders are tried wherever a moment survives, and the relaxation keeps the starting symmetry unless such an order lowers it. All this is at 0 K, for perfectly ordered crystals, without zero-point energy, spin–orbit coupling, a Hubbard U or long-range dispersion forces. Here r²SCAN relaxes each crystal first and searches its magnetic orders. r²SCANh then relaxes it again on a coarser k-mesh, and its energy is corrected to the usual mesh by the change that r²SCAN shows between the two. That leaves an error of about 2 meV per atom in an insulator, and up to 20 in a metal. Where both functionals give a crystal no moments and a gap of over 0.15 eV, and r²SCAN shows that the coarser mesh displaces its structure, that is corrected in the same way.", "caveats": ["In a magnetic alloy or element, r²SCANh has several states of the d orbitals, and one of lower symmetry may lie below this one. In our tests in HSE06 one did in four of eight such metals, by 0.04 to 0.21 eV per atom. Opposed spins can themselves lower the symmetry and reach such a state, so the difference between the two orders may be off by as much."]}, "notes": ["In a magnetic alloy or element, r²SCANh has several states of the d orbitals, and one of lower symmetry may lie below this one. In our tests in HSE06 one did in four of eight such metals, by 0.04 to 0.21 eV per atom. Opposed spins can themselves lower the symmetry and reach such a state, so the difference between the two orders may be off by as much.", "r²SCANh began from r²SCAN's result, and ran on a coarser k-mesh. Its energy is corrected to the usual mesh by the change that r²SCAN shows between the two, which in a metal leaves it uncertain by 5 to 20 meV per atom."], "values": {"volume_Å3_per_atom": 15.48, "density_g_per_cm3": 8.28, "formation_energy_eV_per_atom": -0.571, "band_gap_eV": 0.0, "magnetic_order": "antiferromagnetic", "net_spin_moment_μB_per_formula_unit": 0.0, "largest_atomic_spin_moment_μB": 0.82}, "structure": {"cell": {"a": 4.505, "b": 2.829, "c": 4.857}, "sites": [["Ti", "2e", 0.25, 0, 0.1891], ["Pd", "2f", 0.25, 0.5, 0.6791]], "relaxed_in": "r²SCANh", "starting_structure": "a calculated one from the Materials Project", "before_relaxation": {"space_group": "Pmma", "cell": {"a": 4.57, "b": 2.775, "c": 4.876}, "sites": [["Ti", "2e", 0.25, 0, 0.2025], ["Pd", "2f", 0.25, 0.5, 0.6866]]}}, "notes_on_the_results": {"notes": ["Relaxed TiPd: space group Pmma, 4 atoms in the primitive cell, 15.48 Å³ per atom, 8.28 g/cm³", "Neighbours: Ti has 8 Pd (4 at 2.74, 2 at 2.77 and 2 at 2.85 Å) and 4 Ti (2 at 2.83 and 2 at 2.91 Å) [anticuboctahedron]. Pd has 8 Ti (4 at 2.74, 2 at 2.77 and 2 at 2.85 Å) and 4 Pd (2 at 2.83 and 2 at 2.85 Å) [anticuboctahedron].", "Formation energy: −0.571 eV per atom, from ω-Ti (space group P6/mmm, ferrimagnetic in the lowest state that our search found in r²SCANh, unlike the real metal; r²SCANh puts this form 41 meV per atom lower than hcp Ti) and fcc Pd (space group Fm-3m, ferromagnetic in the lowest state that our search found in r²SCANh, unlike the real metal).", "Magnetism: undecided, since r²SCANh can't rank its best parallel and opposed orders. The results here are for the one that is antiferromagnetic, with no net moment. Spins are parallel out to 2.91 Å, and opposed in all of the Ti–Ti pairs at 3.77 Å and in none at 4.06 Å. The spins form (001) layers 1.8 to 3.0 Å apart, two up and two down. The moments within atomic spheres, whose radii are about 0.4 of each atom's shortest bond and so grow with it, are Ti ±0.82, Pd ±0.03 μB. r²SCAN searched the magnetic orders from 14 collinear starts, and its best with opposed spins was then relaxed in r²SCANh, as were parallel spins. In r²SCANh it lies 4.0 meV per Ti below them, give or take 40 on these k-meshes, which is too little to rank them. The order that can't be ranked against this one has a net moment. In r²SCAN itself, the best order with opposed spins lies 1.5 meV per Ti below parallel spins.", "r²SCAN had relaxed the crystal to 15.53 Å³ per atom.", "Band gap (r²SCANh): none, so it is a metal."]}, "run_times": {"this_calculation": ["r²SCAN single point, 15 runs: from 6 s (4 atoms, 480 k-points, light settings) to 56 s (16 atoms, 128 k-points, spin-polarised, light settings) on 4 vCPUs, summing to 3.9 min.", "r²SCAN single point, 7 runs (spin-polarised): from 5 s (8 atoms, 240 k-points, light settings) to 39 s (16 atoms, 880 k-points) on 16 vCPUs, summing to 1.7 min.", "r²SCAN single point, 2 runs (8 atoms, spin-polarised): 3 s (240 k-points, light settings) and 4 s (1,760 k-points) on one H100 GPU.", "r²SCAN relaxation, 6 runs: from 10 s (4 atoms, 600 k-points, spin-polarised, 9 steps) to 25 s (4 atoms, 3,366 k-points, spin-polarised, 5 steps) on 16 vCPUs, summing to 1.8 min.", "r²SCAN relaxation, 3 runs (7 steps): from 10 s (4 atoms, 600 k-points) to 43 s (8 atoms, 300 k-points, spin-polarised) on 4 vCPUs, summing to 84 s.", "r²SCAN relaxation (4 atoms, 3,520 k-points, spin-polarised, 6 steps): 6 s on one H100 GPU.", "r²SCAN single point (8 atoms, 256 k-points, spin-polarised, light settings): 31 s on 4 vCPUs (AMD EPYC 9R45).", "r²SCANh single point, 5 runs: from 40 s (4 atoms, 432 k-points) to 6.6 min (8 atoms, 216 k-points, spin-polarised) on 16 vCPUs (Intel Xeon), summing to 20 min.", "r²SCANh relaxation, 2 runs (spin-polarised): 5.5 min (4 atoms, 432 k-points, 4 steps) and 11 min (8 atoms, 216 k-points, 5 steps) on 16 vCPUs.", "Together these used 11 vCPU-hours and 12 s of an H100."]}}